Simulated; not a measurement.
{"formula": "CaPdCuZn", "space_group": "R3m", "property": "plasma frequency and Fermi velocity", "method": {"name": "r²SCAN", "program": "The DFT code and BoltzTraP2 26.3.1", "known_error": "In our tests on 28 metals, its plasma frequencies missed the measured ones by 13% in the median and were mostly too high, most of all in the magnets Fe and FeSn, at 1.7 and 2.6 times the measured."}, "notes": ["BoltzTraP2 interpolated the bands from 786 irreducible k-points. The sums over the Fermi surface are at 300 K, without spin–orbit coupling. The plasma frequency is Drude's, unscreened. All electrons are taken to have one mean free path λ, which isn't calculated. Correlations that make electrons heavier are left out."], "values": {"plasma_frequency_eV": 6.4, "rms_fermi_velocity_1e5_m_per_s": 8.9, "resistivity_times_mean_free_path_1e-16_ohm_m2": 11.0, "lowest_plasma_frequency_eV": 4.69, "highest_plasma_frequency_eV": 7.1, "resistivity_times_mean_free_path_along_best_axis_1e-16_ohm_m2": 9.26, "resistivity_times_mean_free_path_along_worst_axis_1e-16_ohm_m2": 17.9}, "structure": {"cell": {"a": 4.293, "c": 14.648}, "sites": [["Ca", "3a", 0, 0, 0], ["Pd", "3a", 0, 0, 0.1982], ["Cu", "3a", 0, 0, 0.8052], ["Zn", "3a", 0, 0, 0.4986]], "relaxed_in": "r²SCAN", "starting_structure": "a calculated one from the Alexandria database"}, "ground_state": {"method": "r²SCAN", "program": "dft", "energy_above_hull_meV_per_atom": 76, "magnetic_order": "none"}, "notes_on_the_results": {"notes": ["The plasma frequency is 7.10 eV in the ab plane and 4.69 along c, with a root mean square of 6.40. On their own k-mesh, these sums have 0.39 states per eV and atom at the Fermi level.", "The resistivity times λ is 9.26 × 10⁻¹⁶ Ω m² in the ab plane and 17.9 along c, with a harmonic mean of 11.0."]}, "run_times": {"this_property": ["r²SCAN single point with band energies, 4 runs (4 atoms, 675 k-points): from 26 s (bands at 146 k-points) to 68 s (bands at 320 k-points) on 4 vCPUs (Intel Xeon), summing to 3.4 min.", "r²SCAN single point with band energies (4 atoms, 675 k-points, bands at 786 k-points): 11 s on 16 vCPUs (Intel Xeon).", "BoltzTraP2, band interpolation and Boltzmann transport, 3 runs (4 atoms, 3 bands): from 6 s (146 irreducible k-points) to 8 s (786 irreducible k-points) on 4 vCPUs (AMD EPYC), summing to 20 s.", "Together these used 18 vCPU-minutes."]}}